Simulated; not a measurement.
{"formula": "Au2SnP2", "space_group": "Cmcm", "property": "Bader charges", "method": {"name": "r²SCAN, with Bader's analysis of the density", "program": "our DFT code", "known_error": "In our tests on over 100 crystals, our DFT code's and VASP's mean charges of an element differed by 0.01 e in the median, and by about 0.3 e at most, in perchlorates, where our DFT code's match a calculation with all the electrons."}, "notes": ["A Bader charge is not an oxidation state: in a salt it's usually smaller, and in an alloy it also counts how the atoms share the space.", "Our own script averages the atoms' charges, and gives any maximum of the density on a bond between two like atoms of a non-metal or metalloid to those atoms.", "Electrons between the atoms, as in an electride, count as an atom's unless the density has a maximum there.", "The values leave out spin–orbit coupling."], "structure": {"cell": {"a": 3.229, "b": 11.375, "c": 11.239}, "sites": [["Au", "4a", 0, 0, 0], ["Au", "4c", 0, 0.2271, 0.25], ["Sn", "4c", 0, 0.4758, 0.25], ["P", "8f", 0, 0.2018, 0.0441]], "relaxed_in": "r²SCAN", "starting_structure": "a calculated one from the Alexandria database"}, "values": {"mean_charges_e": {"Au": -0.31, "Sn": 0.49, "P": 0.07}, "mean_basin_volumes_Å3": {"Au": 23.5, "Sn": 24.5, "P": 15.9}}, "ground_state": {"method": "r²SCAN", "program": "our DFT code", "energy_above_hull_meV_per_atom": 16, "magnetic_order": "none"}, "run_times": {"this_property": ["Our DFT code, r²SCAN single point with Bader charges (10 atoms, 450 k-points): 30 s on 4 vCPUs (AMD EPYC)."]}}